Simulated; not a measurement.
{"formula": "Hg3AsS4Br", "space_group": "P6_3mc", "property": "Bader charges", "method": {"name": "r²SCAN, with Bader's analysis of the density", "program": "our DFT code", "known_error": "In our tests on over 100 crystals, our DFT code's and VASP's mean charges of an element differed by 0.01 e in the median, and by about 0.3 e at most, in perchlorates, where our DFT code's match a calculation with all the electrons."}, "notes": ["Sites are numbered by element in the order of the structure's list, and are given only where an element's atoms differ by 0.05 e or more.", "A Bader charge is not an oxidation state: in a salt it's usually smaller, and in an alloy it also counts how the atoms share the space.", "Our own script averages the atoms' charges, and gives any maximum of the density on a bond between two like atoms of a non-metal or metalloid to those atoms.", "The values leave out spin–orbit coupling.", "The remaining notes are on the crystal's structure and ground state.", "The gap in r²SCAN is typically 20 to 30% too narrow, by our tests."], "structure": {"cell": {"a": 7.505, "c": 9.626}, "sites": [["Hg", "6c", 0.496, 0.504, 0], ["As", "2a", 0, 0, 0.0128], ["S", "2b", "1/3", "2/3", 0.1328], ["S", "6c", 0.1492, 0.8508, 0.3874], ["Br", "2b", "1/3", "2/3", 0.7174]], "relaxed_in": "r²SCAN", "starting_structure": "a measured one from the Crystallography Open Database"}, "values": {"mean_charges_e": {"Hg": 0.6, "As": 0.86, "S": -0.53, "Br": -0.57}, "charges_of_unlike_sites_e": {"S1": -0.48, "S2": -0.54}, "mean_basin_volumes_Å3": {"Hg": 23.9, "As": 23.8, "S": 26.2, "Br": 34.7}}, "ground_state": {"method": "r²SCAN", "program": "our DFT code", "energy_above_hull_meV_per_atom": 8, "magnetic_order": "none"}, "run_times": {"this_property": ["Our DFT code, r²SCAN single point with Bader charges (18 atoms, 100 k-points): 50 s on 4 vCPUs (AMD EPYC)."]}}